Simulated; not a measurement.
{"solid": "Pt2Si", "about": "A crystal that was tested as a rival to conductors in their atomic layer deposition. It may be unstable, or no solid at these temperatures. It was relaxed from a database's structure, with no shaking. No other forms were searched, so this needn't be the lowest or the usual one.", "method": "Plane-wave PAW DFT, with no Hubbard U or spin–orbit coupling. rev-vdW-DF2 made the structures, and the other functionals are single points on those. Each energy had a search for lower electronic states, and is extrapolated to no smearing. optB88-vdW is close kin to rev-vdW-DF2, so their agreement shows little, and RPBE has no dispersion, which leaves layered and molecular crystals strained or unbound. Every functional's thermal terms come from rev-vdW-DF2's harmonic phonons (by phonopy), at a fixed volume, with no electronic, magnetic or configurational entropy. Melting, sublimation and other changes of phase are ignored.", "lab_check": "Against 26 measured enthalpies of formation of silicides and aluminides, the mean absolute error was 0.032 eV an atom (5.9% of the mean size) in rev-vdW-DF2, 0.046 (8.6%) in r²SCAN+rVV10, 0.049 (9.1%) in optB88-vdW and 0.026 (4.8%) in RPBE. In rev-vdW-DF2, 226 differences between them of over 0.1 eV an atom (0.29 on average) were 15% off, and 100% had the right sign. So rev-vdW-DF2 met our pass mark (0.07 eV an atom and 15%, with differences under 50% off and 85% right in sign). Other solids weren't checked.", "formation_in_eV_an_atom": {"from": "solid Pt and solid Si", "static_energy": {"rev-vdW-DF2": -0.667, "r²SCAN+rVV10": -0.75, "optB88-vdW": -0.638, "RPBE": -0.708}, "agreement_on_that": "The methods agree on the sign, and range over 0.11 eV an atom, or 16% of their mean.", "enthalpy_at_298_K": {"rev-vdW-DF2": -0.668, "r²SCAN+rVV10": -0.751, "optB88-vdW": -0.639, "RPBE": -0.709}, "free_energy_at_200_°C": {"rev-vdW-DF2": -0.666, "r²SCAN+rVV10": -0.748, "optB88-vdW": -0.636, "RPBE": -0.706}, "free_energy_at_300_°C": {"rev-vdW-DF2": -0.665, "r²SCAN+rVV10": -0.747, "optB88-vdW": -0.636, "RPBE": -0.706}, "free_energy_at_400_°C": {"rev-vdW-DF2": -0.665, "r²SCAN+rVV10": -0.747, "optB88-vdW": -0.635, "RPBE": -0.705}}, "in_rev-vdW-DF2": {"space_group": "I4/mmm (139)", "volume_in_Å³_an_atom": 15.66, "shortest_distances_in_Å": {"Pt–Pt": 2.797, "Pt–Si": 2.483}, "structure": {"cell": {"a_Å": 4.104, "b_Å": 4.104, "c_Å": 4.104, "alpha": 122.39, "beta": 122.39, "gamma": 85.908}, "fractional_positions": "Si 0.0000 0.0000 0.0000; Pt 0.7500 0.2500 0.5000; Pt 0.2500 0.7500 0.5000"}, "phonons": {"atoms_in_the_supercell": 36, "highest_in_cm⁻¹_with_no_LO–TO_splitting": 396, "zero_point_energy_in_eV_an_atom": 0.034, "entropy_at_298_K_in_J/K_a_mole_of_formula_units": 101.9}}, "run_times": ["rev-vdW-DF2 relaxation of a crystal (3 atoms): 7 s on 16 vCPUs (AMD EPYC).", "rev-vdW-DF2 single point, with a search for lower electronic states (3 atoms): 8 s on 16 vCPUs (AMD EPYC).", "r²SCAN+rVV10 single point, with a search for lower electronic states (3 atoms): 15 s on 16 vCPUs (AMD EPYC).", "optB88-vdW single point, with a search for lower electronic states (3 atoms): 16 s on 16 vCPUs (Intel Xeon).", "RPBE single point, with a search for lower electronic states (3 atoms): 8 s on 16 vCPUs (AMD EPYC).", "rev-vdW-DF2 forces for phonopy's finite displacements, in the DFT code (36 atoms): 59 s on 16 vCPUs (AMD EPYC)."]}